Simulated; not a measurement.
{"series": "A free film of a compound in the phase polar orthorhombic (Pca2₁) with (011) faces, 8 layers of cations thick, at its crystal's own lattice, with 3 × (O added as a peroxide) on each face of the cell", "what_changes": "the compound", "about": "These values are gathered from the members' own records, and the series may have further members that aren't given here. A pair of members is compared in the methods that have both. The methods disagree on it if two put it in opposite orders, each by more than any stated margin, and it's otherwise too close to tell if one is within that margin. Signs are counted likewise. A percentage is null where the mean size is within the margin. Agreement between methods doesn't show that they're right.", "quantities": [{"quantity": "the film's energy over the compound's usual crystal, against free O2 at 0 K, in meV per cation", "methods_and_checks": ["Single points, in VASP unless another code is named, on r²SCAN+rVV10 structures that the learned potential PET-MAD searched, at 0 K with static nuclei. One-shot HSE06 is HSE06's energy and levels on r²SCAN+rVV10's orbitals, without self-consistency. It hasn't been checked against measurements. A search with twice the effort, from another seed, found a lower form, by over 0.02 J/m², in 3 of 34 films with an ending or moved ions that keep their phase. The largest gain was 0.09 J/m², or 8% of their mean surface energy. The records give the forms so found, but a film with no such start may have missed as much."], "members": [{"member": "HfO2", "note": "Its faces have over 11 μC/cm² of uncancelled charge. The bare film that its change counts from is only metastable, 0.36 J/m² over one that has left the phase, in r²SCAN+rVV10.", "r²SCAN+rVV10": 808.0, "r²SCAN": 786.7, "PBEsol": 695.6, "LDA": 637.2, "one-shot HSE06": 798.0}, {"member": "ZrO2", "note": "Its faces have over 11 μC/cm² of uncancelled charge. The bare film that its change counts from is only metastable, 0.37 J/m² over one that has left the phase, in r²SCAN+rVV10.", "r²SCAN+rVV10": 737.5, "r²SCAN": 717.8, "PBEsol": 627.5, "LDA": 571.8, "one-shot HSE06": 740.1}, {"member": "Hf0.5Zr0.5O2", "note": "Its faces have over 11 μC/cm² of uncancelled charge. A triplet of the film was tried, and didn't converge. The bare film that its change counts from is only metastable, 0.35 J/m² over one that has left the phase, in r²SCAN+rVV10.", "r²SCAN+rVV10": 769.5, "r²SCAN": 749.0, "PBEsol": 657.6, "LDA": 599.8, "one-shot HSE06": 767.2}], "agreement": {"margin": 3.0, "all methods": {"on_each_member's_sign": {"agree": 3, "disagree": 0}, "on_each_pair's_order": {"agree": 3, "disagree": 0}}, "r²SCAN against r²SCAN+rVV10": {"on_each_member's_sign": {"agree": 3, "disagree": 0}, "on_each_pair's_order": {"agree": 3, "disagree": 0}, "mean_difference": -20.5, "mean_absolute_difference_as_percent_of_the_mean_size": 2.7, "mean_absolute_difference_in_changes_between_members_as_percent_of_their_mean_size": 2.3}, "PBEsol against r²SCAN+rVV10": {"on_each_member's_sign": {"agree": 3, "disagree": 0}, "on_each_pair's_order": {"agree": 3, "disagree": 0}, "mean_difference": -111.0, "mean_absolute_difference_as_percent_of_the_mean_size": 14.4, "mean_absolute_difference_in_changes_between_members_as_percent_of_their_mean_size": 3.4}, "LDA against r²SCAN+rVV10": {"on_each_member's_sign": {"agree": 3, "disagree": 0}, "on_each_pair's_order": {"agree": 3, "disagree": 0}, "mean_difference": -169.0, "mean_absolute_difference_as_percent_of_the_mean_size": 21.9, "mean_absolute_difference_in_changes_between_members_as_percent_of_their_mean_size": 7.2}, "one-shot HSE06 against r²SCAN+rVV10": {"on_each_member's_sign": {"agree": 3, "disagree": 0}, "on_each_pair's_order": {"agree": 3, "disagree": 0}, "mean_difference": -3.23, "mean_absolute_difference_as_percent_of_the_mean_size": 0.6, "mean_absolute_difference_in_changes_between_members_as_percent_of_their_mean_size": 17.9}}}, {"quantity": "the film's gap, in eV", "methods_and_checks": ["Single points, in VASP unless another code is named, on r²SCAN+rVV10 structures that the learned potential PET-MAD searched, at 0 K with static nuclei. One-shot HSE06 is HSE06's energy and levels on r²SCAN+rVV10's orbitals, without self-consistency. The crystals' ionisation energies in HSE06, one-shot or self-consistent, against 9 from photoemission on oxides and GaN: 7% off on average (our mark is 10%), and 3 are too large in size; the changes between them are 71% off (mark 50%), and 24 of 27 go the right way. This missed our marks. A search with twice the effort, from another seed, found a lower form, by over 0.02 J/m², in 3 of 34 films with an ending or moved ions that keep their phase. The largest gain was 0.09 J/m², or 8% of their mean surface energy. The records give the forms so found, but a film with no such start may have missed as much. One-shot gaps are wider than self-consistent ones by 10% in TiO2, 32% in CeO2, and within 5% of them in our other compounds that had both."], "members": [{"member": "HfO2", "note": "Its faces have over 11 μC/cm² of uncancelled charge. The bare film that its change counts from is only metastable, 0.36 J/m² over one that has left the phase, in r²SCAN+rVV10.", "r²SCAN+rVV10": 2.53, "one-shot HSE06": 4.01}, {"member": "ZrO2", "note": "Its faces have over 11 μC/cm² of uncancelled charge. The bare film that its change counts from is only metastable, 0.37 J/m² over one that has left the phase, in r²SCAN+rVV10.", "r²SCAN+rVV10": 2.81, "one-shot HSE06": 4.21}, {"member": "Hf0.5Zr0.5O2", "note": "Its faces have over 11 μC/cm² of uncancelled charge. A triplet of the film was tried, and didn't converge. The bare film that its change counts from is only metastable, 0.35 J/m² over one that has left the phase, in r²SCAN+rVV10.", "r²SCAN+rVV10": 2.9, "one-shot HSE06": 4.33}], "agreement": {"margin": 0.05, "one-shot HSE06 against r²SCAN+rVV10": {"on_each_member's_sign": {"agree": 3, "disagree": 0}, "on_each_pair's_order": {"agree": 3, "disagree": 0}, "mean_difference": 1.44, "mean_absolute_difference_as_percent_of_the_mean_size": 52.3, "mean_absolute_difference_in_changes_between_members_as_percent_of_their_mean_size": 21.6}}}, {"quantity": "the energy of the change from the bare film, against free O2 at 0 K, in eV for each (O added as a peroxide)", "methods_and_checks": ["Single points, in VASP unless another code is named, on r²SCAN+rVV10 structures that the learned potential PET-MAD searched, at 0 K with static nuclei. One-shot HSE06 is HSE06's energy and levels on r²SCAN+rVV10's orbitals, without self-consistency. It hasn't been checked against measurements. A search with twice the effort, from another seed, found a lower form, by over 0.02 J/m², in 3 of 34 films with an ending or moved ions that keep their phase. The largest gain was 0.09 J/m², or 8% of their mean surface energy. The records give the forms so found, but a film with no such start may have missed as much."], "members": [{"member": "HfO2", "note": "Its faces have over 11 μC/cm² of uncancelled charge. The bare film that its change counts from is only metastable, 0.36 J/m² over one that has left the phase, in r²SCAN+rVV10.", "r²SCAN+rVV10": 0.369, "r²SCAN": 0.475, "PBEsol": 0.34, "LDA": 0.04, "one-shot HSE06": 0.599}, {"member": "ZrO2", "note": "Its faces have over 11 μC/cm² of uncancelled charge. The bare film that its change counts from is only metastable, 0.37 J/m² over one that has left the phase, in r²SCAN+rVV10.", "r²SCAN+rVV10": 0.349, "r²SCAN": 0.45, "PBEsol": 0.296, "LDA": -0.001, "one-shot HSE06": 0.574}, {"member": "Hf0.5Zr0.5O2", "note": "Its faces have over 11 μC/cm² of uncancelled charge. A triplet of the film was tried, and didn't converge. The bare film that its change counts from is only metastable, 0.35 J/m² over one that has left the phase, in r²SCAN+rVV10.", "r²SCAN+rVV10": 0.362, "r²SCAN": 0.466, "PBEsol": 0.318, "LDA": 0.019, "one-shot HSE06": 0.594}], "agreement": {"margin": 0.03, "all methods": {"on_each_member's_sign": {"agree": 1, "disagree": 0, "too_close_to_tell": 2}, "on_each_pair's_order": {"agree": 0, "disagree": 0, "too_close_to_tell": 3}}, "r²SCAN against r²SCAN+rVV10": {"on_each_member's_sign": {"agree": 3, "disagree": 0}, "on_each_pair's_order": {"agree": 0, "disagree": 0, "too_close_to_tell": 3}, "mean_difference": 0.104, "mean_absolute_difference_as_percent_of_the_mean_size": 28.8, "mean_absolute_difference_in_changes_between_members_as_percent_of_their_mean_size": null}, "PBEsol against r²SCAN+rVV10": {"on_each_member's_sign": {"agree": 3, "disagree": 0}, "on_each_pair's_order": {"agree": 0, "disagree": 0, "too_close_to_tell": 3}, "mean_difference": -0.042, "mean_absolute_difference_as_percent_of_the_mean_size": 11.7, "mean_absolute_difference_in_changes_between_members_as_percent_of_their_mean_size": null}, "LDA against r²SCAN+rVV10": {"on_each_member's_sign": {"agree": 1, "disagree": 0, "too_close_to_tell": 2}, "on_each_pair's_order": {"agree": 0, "disagree": 0, "too_close_to_tell": 3}, "mean_difference": -0.341, "mean_absolute_difference_as_percent_of_the_mean_size": 94.6, "mean_absolute_difference_in_changes_between_members_as_percent_of_their_mean_size": null}, "one-shot HSE06 against r²SCAN+rVV10": {"on_each_member's_sign": {"agree": 3, "disagree": 0}, "on_each_pair's_order": {"agree": 0, "disagree": 0, "too_close_to_tell": 3}, "mean_difference": 0.229, "mean_absolute_difference_as_percent_of_the_mean_size": 63.6, "mean_absolute_difference_in_changes_between_members_as_percent_of_their_mean_size": null}}}, {"quantity": "the vacuum's level beside the polarisation's negative face, over that beside its positive one, in eV", "methods_and_checks": ["Single points, in VASP unless another code is named, on r²SCAN+rVV10 structures that the learned potential PET-MAD searched, at 0 K with static nuclei. One-shot HSE06 is HSE06's energy and levels on r²SCAN+rVV10's orbitals, without self-consistency. It hasn't been checked against measurements. A search with twice the effort, from another seed, found a lower form, by over 0.02 J/m², in 3 of 34 films with an ending or moved ions that keep their phase. The largest gain was 0.09 J/m², or 8% of their mean surface energy. The records give the forms so found, but a film with no such start may have missed as much."], "members": [{"member": "HfO2", "note": "Its faces have over 11 μC/cm² of uncancelled charge. The bare film that its change counts from is only metastable, 0.36 J/m² over one that has left the phase, in r²SCAN+rVV10.", "r²SCAN+rVV10": 1.43, "r²SCAN": 1.43, "PBEsol": 1.3, "LDA": 1.29}, {"member": "ZrO2", "note": "Its faces have over 11 μC/cm² of uncancelled charge. The bare film that its change counts from is only metastable, 0.37 J/m² over one that has left the phase, in r²SCAN+rVV10.", "r²SCAN+rVV10": 1.04, "r²SCAN": 1.04, "PBEsol": 0.95, "LDA": 0.96}, {"member": "Hf0.5Zr0.5O2", "note": "Its faces have over 11 μC/cm² of uncancelled charge. A triplet of the film was tried, and didn't converge. The bare film that its change counts from is only metastable, 0.35 J/m² over one that has left the phase, in r²SCAN+rVV10.", "r²SCAN+rVV10": 1.17, "r²SCAN": 1.17, "PBEsol": 1.06, "LDA": 1.06}], "agreement": {"margin": 0.05, "all methods": {"on_each_member's_sign": {"agree": 3, "disagree": 0}, "on_each_pair's_order": {"agree": 3, "disagree": 0}}, "r²SCAN against r²SCAN+rVV10": {"on_each_member's_sign": {"agree": 3, "disagree": 0}, "on_each_pair's_order": {"agree": 3, "disagree": 0}, "mean_difference": 0.0, "mean_absolute_difference_as_percent_of_the_mean_size": 0.0, "mean_absolute_difference_in_changes_between_members_as_percent_of_their_mean_size": 0.0}, "PBEsol against r²SCAN+rVV10": {"on_each_member's_sign": {"agree": 3, "disagree": 0}, "on_each_pair's_order": {"agree": 3, "disagree": 0}, "mean_difference": -0.11, "mean_absolute_difference_as_percent_of_the_mean_size": 9.1, "mean_absolute_difference_in_changes_between_members_as_percent_of_their_mean_size": 10.3}, "LDA against r²SCAN+rVV10": {"on_each_member's_sign": {"agree": 3, "disagree": 0}, "on_each_pair's_order": {"agree": 3, "disagree": 0}, "mean_difference": -0.11, "mean_absolute_difference_as_percent_of_the_mean_size": 9.1, "mean_absolute_difference_in_changes_between_members_as_percent_of_their_mean_size": 15.4}}}, {"quantity": "the polar shift in the film's middle, as a percentage of the crystal's", "methods_and_checks": ["Single points, in VASP unless another code is named, on r²SCAN+rVV10 structures that the learned potential PET-MAD searched, at 0 K with static nuclei. One-shot HSE06 is HSE06's energy and levels on r²SCAN+rVV10's orbitals, without self-consistency. It hasn't been checked against measurements. A search with twice the effort, from another seed, found a lower form, by over 0.02 J/m², in 3 of 34 films with an ending or moved ions that keep their phase. The largest gain was 0.09 J/m², or 8% of their mean surface energy. The records give the forms so found, but a film with no such start may have missed as much."], "members": [{"member": "HfO2", "note": "Its faces have over 11 μC/cm² of uncancelled charge. The bare film that its change counts from is only metastable, 0.36 J/m² over one that has left the phase, in r²SCAN+rVV10.", "r²SCAN+rVV10": 61.0}, {"member": "ZrO2", "note": "Its faces have over 11 μC/cm² of uncancelled charge. The bare film that its change counts from is only metastable, 0.37 J/m² over one that has left the phase, in r²SCAN+rVV10.", "r²SCAN+rVV10": 56.0}, {"member": "Hf0.5Zr0.5O2", "note": "Its faces have over 11 μC/cm² of uncancelled charge. A triplet of the film was tried, and didn't converge. The bare film that its change counts from is only metastable, 0.35 J/m² over one that has left the phase, in r²SCAN+rVV10.", "r²SCAN+rVV10": 58.0}]}]}